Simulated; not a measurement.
{"property": "adsorption energy", "adsorbate": "N2O", "adsorbate_name": "nitrous oxide", "adsorbate_formula": "N2O", "surface": "a free sheet of graphene", "series": ["Adsorption of oxidants on a free sheet of graphene, changing the oxidant", "Adsorption of N2O on layered materials, changing the material"], "definition": "The energy of the slab with one adsorbate, less those of the relaxed clean slab and the free adsorbate, so that a negative one means binding. It has no zero-point, thermal or spin–orbit term.", "method": "Plane-wave PAW DFT, with a dipole correction and Gaussian smearing of 0.2 eV, extrapolated to none. r²SCAN+rVV10 relaxed the slabs at a cutoff of 570 eV with a shifted 3×3 mesh. rev-vdW-DF2 and RPBE-D3 are self-consistent single points on those structures, at 510 eV. D3 is the dftd3 library's, with zero damping for RPBE. The free adsorbate is in a box, at Γ with 0.01 eV of smearing. The DFT code's cutoffs are the middle of a smooth edge, and its single points have its search for lower electronic states. The slab's runs have no spin.", "slab": "The sheet has the bulk crystal's lattice, and one atom is held so that it can't drift. Its cell has 50 C, and one adsorbate on one side, which is 0.77 per nm².", "search": "The learned potential PET-MAD with D3 and another learned potential proposed poses from 208 starts and 24 further moves. DFT took a few steps in 10 trials, and went on to relax 3. The search was for the whole molecule, and didn't look for its reactions, whose products may lie much lower. Starts were put in contact, so a barrier may lie between the gas and a structure here.", "known_errors": "Against 9 measured energies of hydrocarbons, N₂ and CO on graphite or graphene, r²SCAN+rVV10 passed our check. It missed them by 0.01 eV on average (3% of their mean), and changes between like cases by 0.02 eV (7%). The other methods' errors in the energies were 6% in rev-vdW-DF2 and 6% in RPBE-D3. In 76 adsorptions of molecules on silicon and, less often, its oxide and nitride, mostly weak ones, the mean differences from our values corrected to CCSD(T) were 8% (0.05 eV) for r²SCAN+rVV10, 10% for rev-vdW-DF2, 12% for ωB97M-V, 15% for RPBE-D3 and 17% for HSE06-D3. In 70 random cases, two searches that were at least as thorough as this one differed by over 0.05 eV in five (by up to 1.2 eV, or about 50%), and in a sixth only one of them found a minimum with the molecule whole. So a lower structure is missed in a few per cent or more. In 25 cases, 1.3 to 2 times the area moved the energy by 0.02 eV on average (1%), and 0.19 at most. In 27 cases on nine crystalline faces, a slab half as thick again moved it by 0.01 eV on average (1%) and 0.08 at most, but on rutile TiO₂(110) the thickness moved it by up to 0.3 eV (12%).", "adsorption_energy_eV": {"r²SCAN+rVV10": -0.19, "rev-vdW-DF2": -0.16, "RPBE-D3": -0.16}, "agreement": "The 3 functionals agree on the sign. They span 0.03 eV, or 16% of r²SCAN+rVV10's value.", "in_r²SCAN+rVV10": {"geometry": {"about": "A bond here is a distance within 0.4 Å of the sum of two covalent radii, or 0.3 Å with H.", "binding": "No atom of it is within bonding distance of the surface, and it has no ordinary hydrogen bond.", "pair_that_comes_nearest_to_a_bond_ang": {"adsorbate N to surface C": 3.23}, "height_of_its_lowest_O_over_the_outermost_C_ang": 3.1, "its_most_changed_bonds_free_and_adsorbed_ang": {"N–O": [[1.179, 1.18]], "N–N": [[1.126, 1.126]]}, "largest_move_in_the_slab_but_for_H_ang": {"C": 0.01}, "shortest_distance_to_its_periodic_images_ang": 9.97}, "parts_of_the_energy_eV": {"straining_the_slab": 0.0, "straining_the_adsorbate": 0.0, "joining_the_two_in_those_shapes": -0.19}, "rVV10's_term_within_the_whole_eV": -0.11, "bader_charges_e": {"net_on_the_adsorbate's_atoms": -0.01}, "dipole_of_the_free_adsorbate_debye": 0.12, "work_function_clean_and_covered_eV": [4.27, 4.27], "vibrations": {"about": "Harmonic and unscaled. The slab is fixed. Modes against the surface are rough, and those under 100 cm⁻¹ aren't listed.", "free_per_cm": [2343, 1338, 617, 616], "adsorbed_per_cm": [2337, 1335, 614, 610], "change_of_zero_point_energy_on_adsorption_eV": 0.01}, "structure": {"about": "In Å, from the slab's nearest atom, with z along the outward normal.", "cell_ang": [[12.274, 0.0, 0.0], [-6.137, 10.629, 0.0], [0.0, 0.0, 17.0]], "adsorbate": ["N -1.23 0.74 3.19", "N -0.11 0.69 3.15", "O 1.07 0.65 3.11"], "nearest_atoms_of_the_slab": ["C 0.00 0.00 0.00", "C 0.00 1.42 0.00", "C 1.23 -0.71 0.00", "C 1.23 2.13 0.01", "C 2.46 0.00 0.01", "C -1.23 2.13 0.01", "C -2.45 1.42 0.01", "C 2.46 1.42 0.01", "C -2.46 0.00 0.01", "C -1.23 -0.71 0.00"]}}, "orbital_levels_from_the_vacuum_eV": {"about": "An empty level within 1.2 eV of the vacuum is left out.", "r²SCAN+rVV10": {"free_adsorbate": {"highest_filled": -8.64, "lowest_empty": -1.22}}}, "runs_below": "They are those on the slab with its adsorbate, and any that ran out of memory. The references' had like inputs, and are left out with their warnings. The first steps were stopped after six on purpose, which the DFT code can call a failure.", "run_times": ["relaxations with a learned potential, and not DFT (53 atoms): 17 s on one shared H100.", "search for poses with the learned potential PET-MAD-S 1.6.0 and D3 (53 atoms): 701 s on 16 vCPUs (AMD EPYC).", "r²SCAN+rVV10 first steps from several poses in the DFT code, 3 runs (53 atoms): 146 to 503 s each on 8 vCPUs (AMD EPYC, Intel Xeon).", "r²SCAN+rVV10 relaxation, 3 runs (53 atoms): 141 to 1,026 s each on 8 vCPUs (AMD EPYC, Intel Xeon).", "r²SCAN+rVV10 forces at displaced structures, for vibrations, in the DFT code (53 atoms): 1,589 s on 8 vCPUs (Intel Xeon).", "r²SCAN+rVV10 single point (53 atoms): 120 s on 8 vCPUs (Intel Xeon).", "rev-vdW-DF2 and RPBE single points (53 atoms): 33 s on 8 vCPUs (AMD EPYC)."]}